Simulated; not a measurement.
{"formula": "C5H7BrO2Pd", "space_group": "P-1", "property": "band gap under pressure", "method": {"name": "r²SCAN+rVV10, from cells of slightly less and more volume with the shape and atoms relaxed, at 0 K", "program": "dft", "known_error": "In our tests of r²SCAN on nine mostly stiff crystals without moments, the gap's dE/d ln V was on average 1.0 eV from the measured one and its dE/dP 7 meV per GPa, though a soft crystal's error per GPa can be many times that."}, "notes": ["Its molecules, chains or layers are only weakly bound to one another, so the modulus, and any slope per GPa, is rough.", "The remaining notes are on the crystal's structure and ground state.", "In a crystal of molecules, the gap in r²SCAN+rVV10 was typically 35 to 45% narrower than by G₀W₀ in our tests."], "caution": "Some of these results are doubtful; see the notes after them.", "structure": {"cell": {"a": 4.87, "b": 6.051, "c": 12.05, "alpha": 84.97, "beta": 80.33, "gamma": 85.82}, "sites": [["Pd", "2i", 0.1592, 0.1031, 0.1075], ["H", "2i", 0.0692, 0.3951, 0.2728], ["H", "2i", 0.2183, 0.5144, 0.5571], ["H", "2i", 0.2594, 0.2866, 0.4684], ["H", "2i", 0.4187, 0.9422, 0.2669], ["H", "2i", 0.436, 0.271, 0.5857], ["H", "2i", 0.3676, 0.7477, 0.8753], ["H", "2i", 0.4077, 0.5073, 0.1032], ["C", "2i", 0.0121, 0.0245, 0.6415], ["C", "2i", 0.2309, 0.0517, 0.2769], ["C", "2i", 0.2396, 0.2803, 0.2404], ["C", "2i", 0.2466, 0.3351, 0.5541], ["C", "2i", 0.4295, 0.3411, 0.1433], ["O", "2i", 0.0048, 0.2465, 0.6255], ["O", "2i", 0.1999, 0.9028, 0.5967], ["Br", "2i", 0.1225, 0.2246, 0.9048]], "relaxed_in": "r²SCAN+rVV10", "starting_structure": "a measured one from the Crystallography Open Database"}, "values": {"gap_slope_with_pressure_meV_per_GPa": -99.4, "gap_slope_with_log_volume_eV": 1.23, "least_direct_gap_slope_with_log_volume_eV": 0.9, "hydrostatic_bulk_modulus_GPa": 12.4}, "ground_state": {"method": "r²SCAN+rVV10", "program": "dft", "energy_above_hull_meV_per_atom": 204, "band_gap_eV": 2.46, "magnetic_order": "none"}, "notes_on_the_results": {"notes": ["With 2% less and more volume (steps of 0.02 in ln V), and the shape and atoms relaxed, the pressure changes by +0.27 and −0.23 GPa, which is a bulk modulus of 12.4 GPa. Each 1% of volume changes a by 0.48%, b by 0.16% and c by 0.36%, and the angles too.", "The r²SCAN+rVV10 gap changes by −25 meV when squeezed and by +24 meV when stretched, so dE/d ln V is 1.23 eV and dE/dP is −99.4 meV per GPa.", "The least direct gap changes by −19 meV when squeezed and by +17 meV when stretched, so its dE/d ln V is 0.90 eV and its dE/dP is −72.8 meV per GPa.", "A slope of under 1 eV in the volume is within the method's error, so even its sign is unsure."]}, "run_times": {"this_property": ["r²SCAN+rVV10 relaxation in a fixed cell, 11 runs (32 atoms, 126 k-points): from 25 s (2 steps) to 95 s (9 steps) on 16 vCPUs, summing to 9.7 min.", "r²SCAN+rVV10 single point with band energies, 3 runs (32 atoms, 32 k-points, bands at 58 k-points): 12 to 15 s each on 16 vCPUs (Intel Xeon), summing to 40 s.", "Together these used 2.8 vCPU-hours."]}}